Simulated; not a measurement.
{"material": "amorphous SiO₂/largely crystalline HfO₂ with an oxide layer of 75% Li and 25% Ca", "family": "dipole layers between amorphous silica and largely crystalline hafnia", "design": {"dopant": "Li", "codopant": "Ca", "share": 25}, "added_cations_1e14_per_cm2": {"Ca": 1.81, "Li": 5.44}, "method": "Learned potentials made this structure. NEP89 quenched the two films, and PET-MAD relaxed them, and then, with every mass set to 25 u, melted the middle of the stack at 5000 K, held it at 3200 K for 4.5 ps, cooled it to 1400 K in 9 ps and then to 100 K, and relaxed it. r²SCAN at 500 eV (PAW, Γ point, dipole correction) then relaxed it for up to 12 steps, towards 0.12 eV/Å. Atoms tagged 0 stayed where the potentials put them, and those tagged 2 moved as one body. The undoped stacks' and crystalline oxides' values were calculated beforehand in the DFT code, with the same PAW files. A threshold shift is the vacuum step of a blank, which is the same stack with a layer of HfO₂, less this stack's.", "check_against_measurements": "This method missed its check: for six elements, differences between mean shifts were 0.32 V off, where 0.25 was allowed and predicting no change gives 0.44. That supports a large change's direction, and not its size. The other quantities are unchecked. No measured shift was compared for Ca. No measured shift was compared for Li.", "limits": "There is no silicon channel, gate metal or fixed charge, and the layer was put at the interface by hand. The potentials have no explicit long-range electrostatics. PET-MAD's energies favour large dipoles more than r²SCAN's do, so it probably exaggerates differences between layers. The slab's free faces can set its gap. The melt's height is fixed by an assumed volume for each oxide, which the added thickness mostly repeats.", "note": "This is one small glass. Its step scatters from glass to glass by 0.6 to 1.2 V, depending on the layer, so only the mean of many is a prediction. A state's shares are as the DFT code divides it among the atoms, and another division would give other shares.", "zero_of_the_shifts": "The blank only adds HfO₂ to HfO₂, which should shift nothing, yet its vacuum step lies 0.26 ± 0.05 V from that of the stack with no layer, for an unknown cause. So the zero of these shifts is unsure by about that much, and those from the blank were mostly more negative than the measured ones.", "threshold_shift_of_all_cells_V": {"mean": -0.872, "standard_error": 0.086, "cells": 127, "mean_from_the_stack_with_no_layer": -0.613}, "r2SCAN": {"vacuum_step_hafnia_less_silica_eV": 0.291, "slab_gap_eV": 3.603, "highest_filled_state_shares": {"O": 0.93, "Si": 0.03, "Hf": 0.01, "Ca": 0.0, "Li": 0.02}, "lowest_empty_state_shares": {"O": 0.65, "Si": 0.33, "Hf": 0.0, "Ca": 0.0, "Li": 0.02}, "threshold_shift_V": -2.294, "largest_force_left_eV_per_angstrom": 0.104, "dopants": {"Ca": {"effective_coordination_number": 4.81, "oxygen_bond_angstrom": 2.334, "share_of_its_oxygens_on_Si": 0.6, "share_of_its_oxygens_on_Hf": 0.5}, "Li": {"effective_coordination_number": 3.1, "oxygen_bond_angstrom": 1.938, "share_of_its_oxygens_on_Si": 0.72, "share_of_its_oxygens_on_Hf": 0.5}}, "Si_O_Si_bridges": 40, "oxygens_on_one_Si": 16, "O_O_bonds": 0}, "structure_from_the_learned_potentials": {"cell_angstrom": [10.5, 10.5, 28.0], "elements": "O O Si O Si Si Si O O O O Si O O O O O O O Si O Si O Si O Si Si O O Si O Si O O O O O Si O O Si O Si Si O O Si O O O O Si Si O O O Si O Si O O O O O O O O Si O Si Si O Hf O O Hf O Hf O O Hf O Hf O O O O O Hf Hf O O Hf O O O O Hf O O Hf O O O O O O O Hf Hf O O O O Hf O Hf O Hf Hf O O Hf Hf Hf O O Hf O O Hf O Hf O O O O Hf O Hf O O O O Ca O O Li Li O Li Ca O Li Li O Li", "tags": "0111000110110110100101010110110110111100010001011111101100011000100111012211111112222121122112112121121111221221212222211222112122222111221121211111111111111", "positions_angstrom": [[1.367, 3.552, 9.07], [0.663, 4.935, 11.073], [6.768, 5.057, 9.619], [5.316, 3.332, 11.826], [2.68, 0.043, 7.275], [1.785, 3.06, 7.574], [7.221, 2.867, 5.958], [6.045, 0.269, 14.065], [9.01, 9.311, 11.111], [1.906, 1.447, 7.507], [6.5, 9.843, 11.581], [6.929, 1.594, 14.397], [5.672, 4.278, 8.662], [2.094, 0.275, 15.246], [7.456, 2.239, 12.945], [3.459, 10.0, 8.621], [3.788, 3.367, 13.935], [0.466, 3.497, 6.648], [2.461, 7.602, 8.6], [0.036, 2.87, 14.847], [6.526, 1.433, 5.557], [0.278, 6.124, 12.128], [8.234, 2.994, 7.311], [7.746, 10.198, 10.574], [9.153, 5.465, 6.581], [4.233, 6.23, 10.836], [6.868, 3.572, 12.185], [6.089, 9.77, 6.791], [8.237, 1.211, 10.563], [5.462, 9.776, 12.86], [8.081, 5.749, 8.899], [0.115, 9.065, 10.964], [2.704, 3.338, 11.506], [5.876, 3.805, 6.171], [1.009, 6.335, 15.895], [0.255, 7.453, 11.252], [5.802, 6.078, 10.418], [1.971, 4.312, 10.379], [10.291, 7.312, 7.894], [7.688, 7.738, 7.369], [4.943, 3.433, 7.482], [0.07, 1.782, 13.64], [8.811, 6.591, 7.702], [9.366, 3.856, 6.428], [3.839, 0.305, 6.127], [3.838, 7.832, 10.698], [5.399, 0.698, 6.524], [3.165, 5.348, 9.946], [9.436, 5.751, 12.929], [6.663, 4.194, 17.242], [2.777, 8.318, 14.419], [1.705, 5.562, 14.668], [8.521, 5.097, 14.118], [5.242, 8.067, 8.581], [7.462, 3.974, 10.671], [1.463, 6.229, 13.212], [3.756, 8.474, 9.152], [8.5, 3.417, 5.039], [6.584, 8.789, 7.959], [5.927, 2.53, 15.227], [3.989, 10.258, 12.489], [1.533, 9.385, 6.978], [3.312, 3.668, 7.272], [7.314, 9.8, 9.008], [0.159, 8.96, 14.859], [0.505, 9.265, 9.371], [5.182, 1.82, 7.714], [1.684, 9.148, 15.259], [9.122, 3.698, 14.694], [3.942, 3.911, 12.461], [1.046, 8.33, 8.157], [1.092, 9.898, 11.901], [8.431, 9.726, 21.427], [4.933, 0.661, 22.954], [10.171, 4.745, 17.521], [10.254, 8.633, 18.773], [1.533, 9.704, 19.271], [4.716, 4.146, 15.653], [0.266, 2.169, 16.321], [3.365, 1.188, 17.71], [10.186, 3.221, 18.791], [10.178, 5.594, 21.145], [1.426, 4.475, 21.431], [3.181, 0.338, 21.142], [3.179, 5.585, 21.136], [6.997, 9.439, 16.963], [10.181, 0.343, 21.134], [7.144, 4.746, 13.268], [3.128, 2.855, 18.805], [6.68, 7.061, 22.527], [1.428, 0.66, 22.955], [3.499, 6.481, 18.138], [4.514, 7.439, 15.127], [1.426, 3.102, 22.905], [6.359, 1.326, 17.868], [8.384, 4.39, 19.306], [4.925, 3.103, 22.909], [8.227, 5.636, 17.416], [3.178, 3.059, 20.949], [5.621, 5.851, 15.61], [6.784, 3.002, 18.802], [8.428, 5.914, 22.961], [1.877, 9.0, 16.923], [1.58, 4.315, 19.286], [1.206, 7.182, 18.834], [1.227, 1.911, 18.824], [10.179, 8.317, 20.948], [6.679, 8.315, 20.944], [6.634, 8.531, 18.69], [10.18, 7.064, 22.533], [4.93, 5.912, 22.95], [4.859, 9.3, 19.278], [10.181, 3.067, 20.947], [8.674, 1.958, 18.574], [3.181, 7.058, 22.524], [3.18, 8.311, 20.94], [10.181, 1.81, 22.529], [6.681, 0.342, 21.137], [6.681, 1.808, 22.532], [1.418, 0.621, 17.255], [6.713, 6.64, 18.368], [8.431, 0.66, 22.955], [1.43, 9.725, 21.426], [3.18, 1.808, 22.533], [1.693, 5.658, 17.712], [4.919, 3.844, 19.304], [8.429, 8.355, 22.9], [3.117, 8.384, 18.545], [4.929, 8.353, 22.898], [8.432, 3.102, 22.902], [4.929, 4.47, 21.43], [6.681, 5.59, 21.139], [8.43, 4.477, 21.432], [4.456, 8.529, 16.777], [10.06, 10.218, 17.45], [9.212, 7.392, 17.651], [1.432, 8.354, 22.899], [4.931, 9.724, 21.426], [8.362, 9.501, 19.304], [8.187, 0.481, 17.246], [1.432, 5.913, 22.956], [8.183, 1.053, 15.288], [6.675, 3.063, 20.951], [3.284, 5.672, 15.012], [4.975, 0.231, 16.425], [8.411, 6.059, 15.392], [3.256, 3.989, 17.118], [2.748, 8.796, 12.46], [9.918, 0.102, 14.459], [5.464, 8.322, 13.619], [9.849, 7.476, 15.697], [2.222, 1.067, 13.001], [4.054, 5.557, 12.305], [5.179, 5.57, 18.219], [9.239, 1.643, 12.161], [1.191, 4.018, 14.617], [8.021, 2.424, 9.306]]}, "structure_after_r2SCAN": {"cell_angstrom": [10.5, 10.5, 28.0], "elements": "O O Si O Si Si Si O O O O Si O O O O O O O Si O Si O Si O Si Si O O Si O Si O O O O O Si O O Si O Si Si O O Si O O O O Si Si O O O Si O Si O O O O O O O O Si O Si Si O Hf O O Hf O Hf O O Hf O Hf O O O O O Hf Hf O O Hf O O O O Hf O O Hf O O O O O O O Hf Hf O O O O Hf O Hf O Hf Hf O O Hf Hf Hf O O Hf O O Hf O Hf O O O O Hf O Hf O O O O Ca O O Li Li O Li Ca O Li Li O Li", "tags": "0111000110110110100101010110110110111100010001011111101100011000100111012211111112222121122112112121121111221221212222211222112122222111221121211111111111111", "positions_angstrom": [[1.367, 3.552, 9.07], [0.59, 5.004, 10.93], [6.75, 5.085, 9.602], [5.253, 3.366, 11.738], [2.68, 0.043, 7.275], [1.785, 3.06, 7.574], [7.221, 2.867, 5.958], [5.921, 0.423, 13.949], [8.965, 9.372, 11.104], [1.906, 1.447, 7.507], [6.455, 10.025, 11.497], [6.874, 1.704, 14.271], [5.672, 4.278, 8.662], [1.904, 0.412, 15.062], [7.434, 2.295, 12.813], [3.459, 10.0, 8.621], [3.726, 3.438, 13.893], [0.466, 3.497, 6.648], [2.461, 7.602, 8.6], [-0.066, 3.02, 14.72], [6.526, 1.433, 5.557], [0.209, 6.174, 12.003], [8.234, 2.994, 7.311], [7.74, 10.28, 10.534], [9.153, 5.465, 6.581], [4.225, 6.267, 10.827], [6.801, 3.615, 12.106], [6.089, 9.77, 6.791], [8.297, 1.264, 10.465], [5.362, 9.955, 12.719], [8.081, 5.749, 8.899], [0.063, 9.124, 10.947], [2.64, 3.413, 11.488], [5.876, 3.805, 6.171], [0.897, 6.5, 15.681], [0.169, 7.513, 11.162], [5.791, 6.112, 10.389], [1.944, 4.376, 10.346], [10.291, 7.312, 7.894], [7.688, 7.738, 7.369], [4.943, 3.433, 7.482], [-0.026, 1.936, 13.514], [8.811, 6.591, 7.702], [9.366, 3.856, 6.428], [3.839, 0.305, 6.127], [3.832, 7.866, 10.694], [5.399, 0.698, 6.524], [3.157, 5.392, 9.924], [9.352, 5.795, 12.762], [6.476, 4.39, 17.01], [2.633, 8.472, 14.224], [1.636, 5.676, 14.517], [8.422, 5.21, 13.968], [5.242, 8.067, 8.581], [7.442, 3.988, 10.618], [1.428, 6.282, 13.033], [3.756, 8.474, 9.152], [8.5, 3.417, 5.039], [6.584, 8.789, 7.959], [5.926, 2.724, 15.038], [3.914, 10.459, 12.29], [1.533, 9.385, 6.978], [3.312, 3.668, 7.272], [7.314, 9.8, 9.008], [0.002, 9.072, 14.636], [0.505, 9.265, 9.371], [5.182, 1.82, 7.714], [1.517, 9.278, 15.06], [9.015, 3.832, 14.582], [3.905, 3.957, 12.425], [1.046, 8.33, 8.157], [1.044, 9.983, 11.845], [8.306, 9.953, 21.181], [4.808, 0.889, 22.708], [10.052, 4.959, 17.305], [10.142, 8.811, 18.54], [1.41, 9.922, 19.019], [4.724, 4.34, 15.547], [0.139, 2.359, 16.207], [3.248, 1.356, 17.515], [10.074, 3.405, 18.536], [10.053, 5.821, 20.9], [1.301, 4.702, 21.185], [3.056, 0.565, 20.897], [3.054, 5.813, 20.89], [6.84, 9.621, 16.772], [10.056, 0.57, 20.889], [7.04, 4.832, 13.142], [3.009, 3.038, 18.593], [6.556, 7.289, 22.282], [1.304, 0.887, 22.71], [3.396, 6.686, 17.924], [4.38, 7.616, 14.944], [1.301, 3.33, 22.66], [6.226, 1.526, 17.682], [8.246, 4.606, 19.046], [4.8, 3.331, 22.663], [8.092, 5.833, 17.216], [3.053, 3.287, 20.703], [5.558, 6.08, 15.383], [6.654, 3.204, 18.588], [8.303, 6.141, 22.716], [1.704, 9.133, 16.722], [1.456, 4.51, 19.051], [1.093, 7.37, 18.632], [1.113, 2.103, 18.629], [10.054, 8.544, 20.703], [6.554, 8.542, 20.699], [6.511, 8.701, 18.494], [10.055, 7.291, 22.288], [4.805, 6.14, 22.705], [4.744, 9.512, 19.032], [10.056, 3.294, 20.702], [8.542, 2.167, 18.375], [3.056, 7.286, 22.278], [3.055, 8.539, 20.694], [10.056, 2.038, 22.283], [6.556, 0.57, 20.892], [6.556, 2.035, 22.287], [1.305, 0.78, 17.092], [6.571, 6.818, 18.16], [8.306, 0.888, 22.709], [1.305, 9.953, 21.181], [3.055, 2.036, 22.288], [1.588, 5.854, 17.515], [4.798, 4.053, 19.086], [8.304, 8.583, 22.655], [2.999, 8.577, 18.335], [4.804, 8.581, 22.652], [8.307, 3.329, 22.657], [4.804, 4.698, 21.184], [6.556, 5.817, 20.893], [8.305, 4.705, 21.187], [4.284, 8.732, 16.555], [9.946, 10.387, 17.229], [9.062, 7.58, 17.445], [1.307, 8.581, 22.654], [4.806, 9.952, 21.181], [8.239, 9.736, 19.05], [8.062, 0.622, 17.132], [1.307, 6.14, 22.711], [8.115, 1.148, 15.15], [6.55, 3.291, 20.706], [3.203, 5.814, 14.88], [4.864, 0.411, 16.273], [8.297, 6.226, 15.187], [3.182, 4.172, 16.935], [2.698, 8.974, 12.336], [9.783, 0.247, 14.339], [5.318, 8.482, 13.413], [9.705, 7.614, 15.478], [2.125, 1.223, 12.9], [4.057, 5.597, 12.284], [5.039, 5.769, 18.054], [9.218, 1.756, 12.072], [1.107, 4.14, 14.478], [8.124, 2.545, 9.304]]}, "run_times": ["melt and quench of 2 cells with the learned potential PET-MAD, 64 runs (157 atoms): 1,968 to 5,883 s each on 4 vCPUs (AMD EPYC, Intel Xeon).", "r²SCAN relaxation, 127 runs (157 atoms): 94 to 970 s each on 16 vCPUs (AMD EPYC, Intel Xeon).", "HSE06 single point, 4 runs (157 atoms): 369 to 795 s each on 16 vCPUs (AMD EPYC, Intel Xeon)."]}